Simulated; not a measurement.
{"material": "A free film of antipolar orthorhombic (Pbca) HfO2 with (001) faces, 6 layers of cations thick, at -3% biaxial strain, bare", "series": ["A free film of antipolar orthorhombic (Pbca) HfO2 with (001) faces, 6 layers of cations thick, bare. What changes is the strain.", "A free film of HfO2 with faces that come from the fluorite cube's {100}, 6 layers of cations thick, at -3% biaxial strain, bare. What changes is the phase and its face.", "A free film of a compound in the phase antipolar orthorhombic (Pbca) with (001) faces, 6 layers of cations thick, at -3% biaxial strain, bare. What changes is the compound."], "method": "Plane-wave PAW DFT in VASP 6.6.1, with static nuclei and a 600 eV cutoff, on a neutral periodic film of Hf24O48 with 14 Å of vacuum and a dipole correction. It was cut from the crystal's r²SCAN+rVV10 structure (indexed on a cell of 9.976, 5.215 and 5.042 Å at 90.0°, 90.0° and 90.0°), with a face of 5.059 × 9.677 Å at 90.0°. Energies are on a 2×1 k-mesh that is shifted off Γ. Levels are on a 2×2 one with Γ, which can miss a band's edge, and so are HSE06's energies, as differences from r²SCAN+rVV10's. One-shot HSE06 is HSE06's energy and levels on r²SCAN+rVV10's orbitals, without self-consistency. There is no vibrational energy, substrate or electrode. The learned potential PET-MAD, with an electrostatic term of ours, relaxed 1868 arrangements of a face on 6 cuts of the crystal, with the inside held, and then 79 whole films. It also relaxed 15 starts made from the forms that like films take at another thickness or strain, in a smaller cell or in a like compound. With steps from PET-MAD, r²SCAN+rVV10 relaxed 4 structures, and this is the lowest that keeps the phase. The others ended +0.27, +0.29 and -0.72 eV from it. No larger cell was searched, and no other phase unless this film or a like one fell into it. Every atom was free, with no symmetry. The other functionals' values are single points on that structure and on its crystal's. By our own marks, a film keeps its phase if at most a twentieth of its middle layers' bonds break, as few are new, and as vectors they lie within 0.35 Å of the crystal's on average. A bond that moves by over 1.2 Å counts as broken.", "known_errors": ["r²SCAN+rVV10's bare surface energies, as means over Wulff shapes, against 17 measured on oxides, nearly all by calorimetry on powders: 28% off on average (our mark is 25%), and 7 are too large in size; the changes between them are 79% off (mark 50%), and 37 of 49 go the right way. This missed our marks. The measurements disagree too: monoclinic ZrO2 has 3.45 J/m² by its heat of solution (Radha et al., 2009), and 1.93 by that of adsorbing water (Drazin and Castro, 2015).", "r²SCAN+rVV10's shifts of the outer atoms, against 18 from diffraction on TiO2, Al2O3, MgO and ZnO: 64% off on average (our mark is 40%), and 12 are too large in size; 16 of 18 have the right sign. This missed our marks.", "The crystals' ionisation energies in HSE06, one-shot or self-consistent, against 9 from photoemission on oxides and GaN: 7% off on average (our mark is 10%), and 3 are too large in size; the changes between them are 71% off (mark 50%), and 24 of 27 go the right way. This missed our marks.", "A search with twice the effort, from another seed, found a lower form, by over 0.02 J/m², in 0 of 40 bare films that keep their phase. The largest gain was 0.00 J/m², or 0% of their mean surface energy.", "The records give the forms so found, but a film with no such start may have missed as much.", "In PBEsol, Quantum ESPRESSO's energies for each area differ from VASP's by 1.1% on average, in 82 of our bare films.", "On average over the 348 of our bare HfO2 films that had both, one-shot HSE06 differs from self-consistent HSE06 by 0.3% in the energy for each area, +0.05 eV (+0.6%) in the ionisation energy and +0.13 eV (+2.5%) in the gap.", "Another code, our DFT code, with its own PAW files, puts the polar, antipolar and tetragonal crystals' r²SCAN+rVV10 energies over the monoclinic's within 2.1 meV per cation of VASP's, and within 3.5%."], "doubts": ["Some of these results are doubtful; see the notes after them."], "thickness_at_the_crystal's_density_nm": 1.55, "r²SCAN+rVV10_phase": "Of the 84 bonds that its middle has as cut, it has broken 0, and it has made 0 new. As vectors they lie 0.03 Å from the crystal's. The coordination there is 6.8. So it keeps its phase. It is only metastable, as another film that was found lies 0.72 eV a cell (30 meV per cation) lower in r²SCAN+rVV10, at the same lattice. Of the 84 bonds that that one's middle has as cut, it has broken 18, and it has made 6 new. As vectors they lie 0.63 Å from the crystal's. The coordination there is 6.5. So it has left its phase, as it was cut. Of the compound's crystals that we calculated, each turned and strained to fit, the nearest to its middle is monoclinic (P2₁/c), with the atoms a root-mean-square 0.24 Å off, and the next is non-polar orthorhombic (Pbcn), at 0.33 Å. That is no close fit.", "energies": {"about": "The film's energy over that of its crystal under the same strain, for the area of its two faces, so it's their mean.", "surface_energy_J_per_m2": {"r²SCAN+rVV10": 2.248, "r²SCAN": 1.972, "PBEsol": 1.853, "LDA": 2.13, "one-shot HSE06": 1.833, "spread_as_percent_of_the_main_value": 18}, "the_compound's_usual_phase": "monoclinic (P2₁/c)", "the_film's_energy_over_that_phase's_crystal_meV_per_cation": {"r²SCAN+rVV10": 696.8, "r²SCAN": 660.1, "PBEsol": 610.5, "LDA": 623.9, "one-shot HSE06": 627.1}, "its_own_crystal's_part_of_that_meV_per_cation": {"r²SCAN+rVV10": 124.4, "r²SCAN": 158.0, "PBEsol": 138.6, "LDA": 81.6, "one-shot HSE06": 160.2}}, "r²SCAN+rVV10_stress": {"about": "The film's stress beyond its crystal's, as the mean of its two faces. It's positive where a face would shrink, and x is along the cell's first axis.", "surface_stress_N_per_m": {"xx": 3.86, "yy": 3.77, "xy": 0.01}, "the_crystal's_own_GPa": {"xx": -18.52, "yy": -14.93, "xy": 0.0}}, "levels_eV": {"the_top's_vacuum_over_the_bottom's": {"r²SCAN+rVV10": 0.0, "r²SCAN": 0.0, "PBEsol": 0.0, "LDA": 0.0}, "about_the_edges": "Against the vacuum beside each face. The film's own edges are its last filled and first empty levels, wherever in the film they lie. The crystal's edges are those of the bulk, placed by the mean potential at the middle layers' cations, so they leave out surface states and confinement.", "the_film's_own_edges": {"r²SCAN+rVV10": {"top": {"ionisation_energy": 6.98, "electron_affinity": 3.18}, "bottom": {"ionisation_energy": 6.98, "electron_affinity": 3.17}, "gap": 3.81}, "one-shot HSE06": {"top": {"ionisation_energy": 7.76, "electron_affinity": 2.85}, "bottom": {"ionisation_energy": 7.76, "electron_affinity": 2.85}, "gap": 4.91}}, "the_crystal's_edges": {"r²SCAN+rVV10": {"top": {"ionisation_energy": 7.34, "electron_affinity": 2.47}, "bottom": {"ionisation_energy": 7.34, "electron_affinity": 2.47}, "gap": 4.87}, "one-shot HSE06": {"top": {"ionisation_energy": 8.11, "electron_affinity": 1.98}, "bottom": {"ionisation_energy": 8.11, "electron_affinity": 1.98}, "gap": 6.13}}}, "r²SCAN+rVV10_structure": {"about": "Coordinations are Hoppe's effective ones, with their weighted bond lengths. An anion's charge is Bader's, with its hydrogens'. A face's anions are those down to 1.2 Å under its outer layer of cations.", "space_group_within_0.05_A": "P2_1/c", "its_cut_leaves_two_like_faces": true, "the_crystal": {"coordination": 6.8, "bond_A": 2.107, "bader_charge_e": 2.65, "anions": ["8 O on 3 cations at 2.08 Å, -1.32 e", "8 O on 4 cations at 2.14 Å, -1.33 e"]}, "layers_of_cations_from_the_top": {"coordination": [5.1, 6.7, 6.8, 6.8, 6.7, 5.1], "bond_A": [2.048, 2.107, 2.107, 2.107, 2.107, 2.048], "bader_charge_e": [2.57, 2.65, 2.65, 2.65, 2.65, 2.57]}, "spacings_between_them_A": [2.55, 2.582, 2.577, 2.582, 2.55], "their_changes_from_the_crystal's_percent": [-1.1, 0.1, 0.0, 0.1, -1.1], "each_face's_anions_and_any_foreign_ones_inside": {"top": ["4 O on 2 cations at 1.99 Å, -1.27 e", "2 O on 3 cations at 2.11 Å, -1.31 e", "2 O on 4 cations at 2.18 Å, -1.34 e"], "bottom": ["4 O on 2 cations at 1.99 Å, -1.27 e", "2 O on 3 cations at 2.11 Å, -1.31 e", "2 O on 4 cations at 2.18 Å, -1.34 e"]}, "cell_A": [[5.059, 0.0, 0.0], [0.0, 9.677, 0.0], [0.0, 0.0, 29.2]], "fractional_positions": {"O": "0.6704 0.4945 0.7608; 0.1705 0.0003 0.7608; 0.6145 0.8191 0.7365; 0.1144 0.6758 0.7365; 0.1260 0.2159 0.7000; 0.6260 0.2790 0.6999; 0.7428 0.0208 0.6799; 0.2428 0.4742 0.6798; 0.2569 0.9697 0.6743; 0.7570 0.5253 0.6743; 0.3900 0.7039 0.6504; 0.8899 0.7912 0.6504; 0.3747 0.2022 0.6123; 0.8748 0.2929 0.6123; 0.2332 0.9716 0.5886; 0.7333 0.5236 0.5886; 0.7597 0.0255 0.5883; 0.2597 0.4697 0.5883; 0.1161 0.7021 0.5638; 0.6159 0.7932 0.5638; 0.6127 0.2913 0.5239; 0.1128 0.2040 0.5239; 0.2342 0.4718 0.5000; 0.7343 0.0235 0.5000; 0.2601 0.9718 0.5000; 0.7601 0.5234 0.5000; 0.8816 0.7912 0.4761; 0.3817 0.7039 0.4761; 0.8783 0.2932 0.4362; 0.3784 0.2020 0.4362; 0.7346 0.5255 0.4117; 0.2347 0.9697 0.4117; 0.2610 0.4716 0.4114; 0.7611 0.0237 0.4114; 0.1195 0.7023 0.3877; 0.6197 0.7930 0.3877; 0.1044 0.2040 0.3497; 0.6043 0.2914 0.3497; 0.2374 0.4699 0.3257; 0.7374 0.0255 0.3257; 0.7516 0.5210 0.3202; 0.2515 0.9745 0.3202; 0.3683 0.7162 0.3001; 0.8683 0.7793 0.3000; 0.3800 0.1761 0.2636; 0.8800 0.3194 0.2636; 0.3240 0.5007 0.2392; 0.8240 0.9949 0.2392", "Hf": "0.4853 0.6307 0.7201; 0.9853 0.8641 0.7201; 0.4238 0.0965 0.7197; 0.9237 0.3984 0.7197; 0.0238 0.1137 0.6344; 0.5239 0.3814 0.6344; 0.0425 0.6111 0.6307; 0.5425 0.8840 0.6307; 0.4578 0.1113 0.5455; 0.9578 0.3838 0.5455; 0.4643 0.6118 0.5428; 0.9644 0.8834 0.5428; 0.5299 0.3834 0.4573; 0.0300 0.1119 0.4572; 0.0365 0.6113 0.4545; 0.5366 0.8839 0.4545; 0.9518 0.3841 0.3694; 0.4519 0.1112 0.3693; 0.4704 0.6138 0.3656; 0.9705 0.8815 0.3656; 0.0707 0.5968 0.2803; 0.5706 0.8988 0.2803; 0.0090 0.1311 0.2799; 0.5091 0.3645 0.2799"}}, "notes_on_the_results": {"doubts": ["Any faces with which it leaves its phase are passed over, so its faces needn't be those that it has at other thicknesses.", "No barrier towards the lower film was calculated, so this one may only rest on a shoulder on the way there."]}, "run_times": ["a crystal's r²SCAN+rVV10 relaxation in VASP, with steps from PET-MAD, 4 runs (12 to 24 atoms): 415 to 727 s each on 16 vCPUs (AMD EPYC).", "a search of the faces with the learned potential PET-MAD, 6 runs (72 atoms): 272 to 962 s each on 16 vCPUs (AMD EPYC, Intel Xeon).", "a film's r²SCAN+rVV10 relaxation in VASP, with steps from PET-MAD, 4 runs (72 atoms): 651 to 794 s each on 16 vCPUs (AMD EPYC, Intel Xeon).", "relaxations with the learned potential PET-MAD, 4 runs (72 atoms): 48 to 119 s each on 8 vCPUs (AMD EPYC, Intel Xeon).", "a film's single points in VASP, in r²SCAN+rVV10, r²SCAN, PBEsol and the LDA, with Bader's charges by critic2 (72 atoms): 1,136 s on 16 vCPUs (Intel Xeon).", "a film's one-shot HSE06 single point in VASP, after one in r²SCAN+rVV10 (72 atoms): 1,090 s on 32 vCPUs (Intel Xeon).", "a crystal's single points in VASP, in r²SCAN+rVV10, r²SCAN, PBEsol and the LDA, with Bader's charges by critic2, 2 runs (24 atoms): 298 to 413 s each on 8 vCPUs (AMD EPYC).", "a crystal's one-shot HSE06 single point in VASP, after one in r²SCAN+rVV10, 3 runs (24 atoms): 238 to 388 s each on 16 vCPUs (AMD EPYC, Intel Xeon).", "a crystal's single points in VASP, in r²SCAN+rVV10, r²SCAN, PBEsol and the LDA, with Bader's charges by critic2, 2 runs (12 to 24 atoms): 176 to 325 s each on 16 vCPUs (AMD EPYC).", "a crystal's one-shot HSE06 single point in VASP, after one in r²SCAN+rVV10 (12 atoms): 135 s on 8 vCPUs (AMD EPYC).", "a crystal's r²SCAN+rVV10 relaxation in VASP, with steps from PET-MAD, 6 runs (12 atoms): 264 to 519 s each on 8 vCPUs (AMD EPYC)."]}